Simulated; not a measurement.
{"formula": "Ca2PuN2", "space_group": "R-3m", "property": "magnetic ground state among collinear orders", "method": {"name": "r²SCAN+rVV10", "program": "dft", "known_error": "On compounds of Ce, Yb and the actinides in our tests, it told rightly whether a magnet has a net moment or is an antiferromagnet in 29 of 41, and gave moments to 30 of 43 that have no magnetic order."}, "notes": ["The moments are spins alone, and a site's is that within a sphere whose radius is about 0.4 of its atom's shortest bond.", "The values with spin–orbit coupling rest on a further run, with no atom moved and the spins started along c. All the others leave it out. A small change in an actinide's spin doesn't show that the coupling matters little.", "A partly filled 5f shell has several states in r²SCAN, and a calculation can end in one that is up to 0.1 eV per atom above the lowest, with another gap and another ranking of the magnetic orders. In our tests, r²SCAN's volumes for metals with moments on plutonium ran from 6% too small to 10% too large.", "The moments on plutonium are the spins alone, without the orbital moment, which opposes the spin and is usually as large or larger. The real moments on plutonium, and their order, may be quite different, and in many such metals they vanish. With five 5f electrons plutonium's real moment is about 1 μB at most, and with six it is zero, so a larger spin here doesn't mean a larger real moment.", "DFT can miss strong correlation in the 5f bands of plutonium, so the real states at the Fermi level may be quite different.", "r²SCAN+rVV10 can give a metal moments that are too large, or that the real one lacks, and can choose the wrong order."], "caution": "Some of these results are doubtful; see the notes after them.", "structure": {"cell": {"a": 3.528, "c": 27.259}, "sites": [["Ca", "6c", 0, 0, 0.2327], ["Pu", "3a", 0, 0, 0], ["N", "6c", 0, 0, 0.3828]], "relaxed_in": "r²SCAN+rVV10", "starting_structure": "a calculated one from the Alexandria database"}, "values": {"magnetic_order": "antiferromagnetic", "kind_of_order_is_decided_in_this_method": false, "net_moment_μB_per_formula_unit": 0.0, "site_moments_μB": {"Pu": [4.07, -4.07], "N": [0.15, -0.15]}, "with_spin_orbit": {"sizes_of_spin_moments_μB": {"Pu": 3.86}}, "without_it_on_the_same_k_points": {"sizes_of_spin_moments_μB": {"Pu": 4.07}}, "list_of_orders": [{"order": "parallel spins", "energy_meV_per_magnetic_atom": 0}, {"order": "the ground state's order (spins opposed in none of the Pu–Pu pairs at 3.53 Å and all at 9.30 Å)", "energy_meV_per_magnetic_atom": 1.7}, {"order": "spins opposed in 2/3 of the Pu–Pu pairs at 3.53 Å and none at 9.30 Å", "energy_meV_per_magnetic_atom": 108}]}, "ground_state": {"method": "r²SCAN+rVV10", "program": "dft", "energy_above_hull_meV_per_atom": 13}, "notes_on_the_results": {"notes": ["By their coarse meshes of k-points, the list's energies can be several meV off.", "The magnetic order is undecided, since the lowest states are too close to rank with confidence. One of them has a net moment of 4.7 μB per formula unit, and the values are for another. Spins are parallel out to 7.06 Å, and opposed in all of the Pu–Pu pairs at 9.31 Å and in none at 9.34 Å. The spins form alternating (001) layers, 9.1 Å apart.", "This is the lowest state found from 14 collinear starts. The list's distances and energies, per Pu, are from rougher runs with fewer k-points, on one structure close to the final one. With the two compared states relaxed and with the full k-points, this state lies 0.7 meV per Pu below parallel spins. The list leaves out further states, from +201 up.", "The starting structure's symmetry leaves electrons in a partly filled degenerate level, so strains that split it were tried too, and led to this state. Parallel spins weren't found with the same distortion, so the small difference between the two may hold more than a coupling of the spins.", "Spin–orbit coupling, which the search of orders leaves out, splits an f shell's levels by itself, so the real crystal may gain nothing by distorting.", "A distortion to a lower symmetry strains the crystal by up to 0.2% and shifts atoms by up to 0.05 Å, which is averaged out in the structure that is given. Before that averaging, Pu has 6 N (2 at 2.41 and 4 at 2.46 Å)."]}}